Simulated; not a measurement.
{"formula": "CuNiTe3", "space_group": "Cmc2_1", "property": "magnetic ground state among collinear orders", "method": {"name": "r²SCAN", "program": "dft", "known_error": "On metals of V to Ni other than oxides and halides in our tests, it told rightly whether a magnet has a net moment or is an antiferromagnet in 82 of 96, made strong magnets' net moments 14% too large on average, and gave moments to 13 of 22 that have no magnetic order. Its competing phases and elements may have used any of our builds. Put on one zero, their energies agreed within 0.13 meV per atom in nine of ten, but about one magnetic run in fifty ended in another state."}, "notes": ["The moments are spins alone, and a site's is that within a sphere whose radius is about 0.4 of its atom's shortest bond.", "The values with spin–orbit coupling rest on a further run, with no atom moved and the spins started along c. All the others leave it out.", "Plain r²SCAN's moments in the antiferromagnetic metals that we tested were about right where the measured ones are large, but 1 to 2 μB too high where those are about 2 μB or less. Plain r²SCAN also gives moments, small or large, to many metals that have no magnetic order."], "caution": "Some of these results are doubtful; see the notes after them.", "structure": {"cell": {"a": 3.972, "b": 20.636, "c": 5.431}, "sites": [["Cu", "4a", 0, 0.0152, 0], ["Ni", "4a", 0, 0.3264, 0.0134], ["Te", "4a", 0, 0.131, 0.7851], ["Te", "4a", 0, 0.2123, 0.226], ["Te", "4a", 0, 0.4428, 0.8081]], "relaxed_in": "r²SCAN", "starting_structure": "a calculated one from the Alexandria database"}, "values": {"magnetic_order": "antiferromagnetic", "kind_of_order_is_decided_in_this_method": true, "net_moment_μB_per_formula_unit": 0.0, "site_moments_μB": {"Ni": [0.52, -0.52]}, "with_spin_orbit": {"sizes_of_spin_moments_μB": {"Ni": 0.57}}, "without_it_on_the_same_k_points": {"sizes_of_spin_moments_μB": {"Ni": 0.56}}, "list_of_orders": [{"order": "the ground state's order (spins opposed in all of the Ni–Ni pairs at 3.96 Å, half at 4.61 Å, none at 5.43 Å and all at 7.64 Å)", "energy_meV_per_magnetic_atom": -7.2}, {"order": "spins opposed in none of the Ni–Ni pairs at 3.96 Å, all at 4.61 Å, none at 5.43 Å and none at 7.64 Å (0.3 μB on Ni)", "energy_meV_per_magnetic_atom": -2.7}, {"order": "spins opposed in all of the Ni–Ni pairs at 3.96 Å, half at 4.61 Å, all at 5.43 Å and half at 7.64 Å (0.3 μB on Ni)", "energy_meV_per_magnetic_atom": -1.9}, {"order": "no moments", "energy_meV_per_magnetic_atom": 0}]}, "ground_state": {"method": "r²SCAN", "program": "dft", "energy_above_hull_meV_per_atom": 69}, "notes_on_the_results": {"notes": ["By their coarse meshes of k-points, the list's energies can be several meV off.", "Spins are opposed in all of the Ni–Ni pairs at 3.97 Å and in half at 4.61 Å. The spins form (110) layers 1.4 to 2.5 Å apart, two up and two down. Only some starts reach its moments, and DFT often gives such a metal moments that the real one lacks, so this one's may not be real.", "This is the lowest state found from 11 collinear starts. The list's distances and energies, per Ni, are from rougher runs with fewer k-points, on the structure relaxed from parallel spins. With the two compared states relaxed and with the full k-points, this state lies 7.3 meV per Ni below the state without moments.", "In its magnetic order, a distortion shifts atoms by up to 0.02 Å, which is averaged out in the structure that is given."]}}